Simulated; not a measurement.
{"formula": "InAlP2", "space_group": "P-4m2", "property": "barrier to an ion's migration", "of": {"ion": "Al", "charge": 3, "mechanism": "interstitial", "path": "the easiest"}, "method": {"name": "HSE06 in a supercell, on paths from nudged elastic bands in the learned potential PET-MAD", "program": "The DFT code, with UPET 0.3.1 and ASE 3.30 for the paths", "known_error": "In our tests on 21 barriers of charged defects in insulators, nearly all of them vacancies, HSE06 missed the measured one by 0.16 eV on average and was too low in 17, where r²SCAN missed by 0.13 eV; none of those had a charge of over 2, for which supercells err more."}, "notes": ["The barrier is the least energy, above the lowest form of one isolated interstitial, at which the hops that were found join into an endless path. The energy to make the interstitial, its binding to other defects, and zero-point motion are left out.", "The supercell has 64 atoms and repeats every 11.4 Å, with the crystal's lattice held. The interstitial is made by adding Al³⁺, against a uniform background charge, so no polaron goes with it. A real interstitial may take a lower charge than that. The lattice is r²SCAN's, and HSE06's own could give another barrier. The potential has no notion of charge, so its own energies may be those of another charge.", "The potential's own figures, the hops' lengths and the size corrections come from structures that the learned potential PET-MAD relaxed and DFT didn't. The potential was trained on r²SCAN, and has no notion of charge.", "Each energy has its own size correction, for the strain between the defect and its periodic copies, which the potential finds in a cell of 256 atoms.", "HSE06 samples the supercell's whole zone with one special k-point.", "The search follows a limited number of forms and hops, and can miss a lower path.", "Fixed settings of the search for hops, unless a run says otherwise: BFGS relaxes the defect's forms to 0.015 eV/Å or for 150 steps, whichever comes first. Each hop is first relaxed halfway along, in up to 5 of the roomiest ways past the atoms in between. Only hops that may bear on a barrier, and a few more, get a band, by one of those ways. Another way gets one only if its middle lies below that band's top, so a lower way can be missed. A band starts with 5 to 9 images between its ends, and has springs of 1 eV/Å² and the improved tangent. FIRE moves it to 0.3 eV/Å or for 25 steps, and then, with its top image climbing and looser limits for the others, to 0.04 eV/Å or for 80 steps. A band that passes a resting place is split there. A top image that hasn't settled is then moved on its own, by BFGS. A hop is given up if its ends relax to other places, if over 0.12 eV/Å is left on its top image, or if an atom jumps over 2.2 Å between images. In a larger cell BFGS relaxes each form and saddle to 0.01 eV/Å or for 110 steps, with a saddle kept from moving along its unstable mode, or along its band if none is found. It counts as lost there if its fastest atom's distance to one of its 4 nearest neighbours changes by over 0.3 Å. Any band still running 120 minutes into the search is stopped, and so is any relaxation at 180 minutes.", "Fixed settings of the denser bands in PET-MAD: up to 12 hops that still have no saddle, and may decide the easiest path or the barrier that was asked for, get such bands from two starts, and keep the lower. Those have 7 to 35 images between their ends, whatever number the run has set, and springs of 5 eV/Å². FIRE moves them whole for up to 250 steps, and only then do their top images climb, by BFGS. They are given up 220 minutes into the search, and in this potential the search's other two limits on time are 180 minutes longer than usual.", "Fixed settings of DFT's correction of a hop: it takes up to 10 quasi-Newton steps, which start from the potential's force constants and move no atom over 0.2 Å. They end once the next is predicted to change the energy by under 0.02 eV, or 0.06 after the last that is allowed, and that change is added. A saddle whose first forces reach 0.15 eV/Å (rms) is also tested by a step off it, if any step is left. HSE06 takes its own such steps after the semilocal functional's, from that one's geometry and force constants wherever it has settled the cell.", "The remaining notes are on the crystal's structure and ground state.", "The gap in r²SCAN is typically 20 to 30% too narrow, by our tests."], "caution": "Some of these results are doubtful; see the notes after them.", "structure": {"cell": {"a": 4.017, "c": 5.693}, "sites": [["In", "1a", 0, 0, 0], ["Al", "1c", 0.5, 0.5, 0.5], ["P", "2g", 0, 0.5, 0.2725]], "relaxed_in": "r²SCAN", "starting_structure": "a calculated one, made by putting other elements into a structure from the Materials Project or the Crystallography Open Database and relaxing it with the learned potential PET-OMat"}, "values": {"barrier_eV": 1.67, "path_crosses_the_crystal": "in the ab plane", "hops_calculated_in_DFT": [{"between": "form A and form A", "length_Å": 4.02, "direction": "along a", "saddle_above_the_lowest_form_eV": 1.67}], "neighbours_of_the_moving_ion": {"at_the_limiting_saddle": "3 P at 2.38 to 2.42 Å and 2 In at 2.73 to 3.13 Å", "nearest_other_atom_there": "Al at 2.65 Å", "nearest_P_there_had_they_not_moved": "2.40 to 2.51 Å"}, "size_correction_in_the_barrier_eV": 0.09, "by_the_learned_potential_alone": {"barrier_eV": 1.35, "energies_along_the_limiting_hop_without_size_correction_eV": [0.0, 0.3, 0.98, 1.24, 1.0, 1.04, 1.08, 1.06, 1.02, 1.26, 1.01, 0.33, 0.0], "limiting_hop_bows_by_Å": 1.2}}, "ground_state": {"method": "r²SCAN", "program": "dft", "energy_above_hull_meV_per_atom": 14, "magnetic_order": "none"}, "notes_on_the_results": {"notes": ["As the potential relaxes it, without DFT, the interstitial can rest in several forms. Form A is at (0.00, 0.00, 0.50), with 4 P at 2.38 Å, 2 In at 3.04 Å and 4 Al at 2.95 Å. Form B, which is 0.67 eV higher, is at (0.50, 0.50, 0.00), with 4 P at 2.46 Å, 4 In at 3.03 Å and 2 Al at 2.95 Å.", "In the potential, and before any correction for the cell's size, the limiting hop has a resting place on the way, 0.26 eV below the saddle.", "For comparison, r²SCAN by the DFT code puts the limiting saddle 1.65 eV above the same form of the interstitial, with the same correction for the cell's size, where HSE06 has 1.67.", "On the interstitial and the saddle as r²SCAN had relaxed them, HSE06 found forces of 0.03 and 0.04 eV/Å (rms), for which the change from relaxing, under 0.02 eV, was only estimated.", "Of 13 candidate hops, the potential has a finished band for 8. The search dropped 4 of the 13 beforehand, for lying over about 5 eV halfway or for sliding to another resting place. With no correction for the cell's size, it has the limiting hop's top at 1.26 eV. The lowest hops that this calculation left to the potential are one from form B to form B, of 4.02 Å along a, with its top at 1.57 eV; one from form A to form B, of 4.02 Å along ⟨111⟩, at 1.58 eV; one from form A to form A, in which 2 atoms move together, by 2.84 and 2.84 Å, at 1.69 eV. Those with no finished band include one from form B to form B, in which 2 atoms move, by 2.85 and 2.85 Å, whose roughly relaxed middle lies at 2.76 eV.", "HSE06's barrier was sought only for the easiest path. In the semilocal functional, the easiest path takes 1.65 eV, and joining hops into one network in all three directions takes 1.82 eV, by a calculation that rests partly on structures which only the potential relaxed.", "In the supercell the potential has 1.26 eV for the saddle that limits its own easiest path, and on the same structures, with no atom moved, a second potential, PET-OMat, has 1.11 eV.", "The remaining notes are on the crystal's structure and ground state.", "Another structure of this formula, one from Alexandria in space group I-42d, lies 14 meV per atom below the crystal."]}, "run_times": {"this_property": ["HSE06 single point, 3 runs: from 7 s (4 atoms, 64 k-points) to 44 s (65 atoms, 1 k-point, charged cell) on 16 vCPUs (AMD EPYC), summing to 83 s.", "r²SCAN single point (4 atoms, 64 k-points): 4 s on 4 vCPUs (Intel Xeon 6975P-C).", "The learned potential PET-MAD, relaxations and nudged elastic bands for an interstitial's hops, then single points of the smaller cell in PET-OMat (65 atoms, at least 8 paths, minima and saddles relaxed again with 257 atoms): 46 min on 16 vCPUs (Intel Xeon).", "The learned potential PET-MAD, finite-difference Hessian to precondition DFT's steps, 2 runs (65 atoms): 41 to 46 s each on 4 vCPUs.", "r²SCAN single point, 8 runs (65 atoms, 1 k-point, charged cell): 23 to 28 s each on 4 vCPUs (AMD EPYC), summing to 3.4 min.", "Together these used 13 vCPU-hours."]}}